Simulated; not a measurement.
{"series": "Wet etching by H₂O₂, keeping its O–O bond, with 3 further water molecules: MO(OH)₂–OMO(OH)₂", "what_changes": "the element M", "about": "These values are gathered from the members' own records, and the series may have further members that aren't given here. A pair of members is compared in the methods that have both. The methods disagree on it if two put it in opposite orders, each by more than any stated margin, and it's otherwise too close to tell if one is within that margin. Signs are counted likewise. A percentage is null where the mean size is within the margin. Agreement between methods doesn't show that they're right.", "quantities": [{"quantity": "the free-energy barrier at 25 °C, in kJ/mol, as the largest rise from the separate reactants, their complex or an intermediate", "methods_and_checks": ["Each cluster is a free molecule, whose name gives the bond that breaks after a dash, or as atoms 1 and 2 of its SMILES, and one step's rate isn't a film's etch rate. The functionals' values are def2-TZVPD single points by PySCF 2.15.1, in SMD water unless another continuum is named, on B3LYP-D4's structures, which a learned potential proposed, and with B3LYP-D4's vibrations. Any CCSD(T) is Psi4 1.11's DLPNO, with MP2's correction to the basis limit and ωB97M-V's solvation. The separate reactants are the cluster alone, and the etchant with its waters, each at 1 mol/L but for water, which is pure. Every method's barrier is along the path whose top is the lowest found by ωB97M-V, though it may start from a minimum beside that path, and every method's highest free energy is on that same path, which needn't be the lowest by the other methods. These calculations missed their check against measurements. ωB97M-V's barriers are 13 kJ/mol (17%) off on average for molecules in water, and order 49 of 53 clearly different pairs rightly, but its differences are about as far off as the measured ones are large. Against films' etch rates it's 27 kJ/mol (30%) off for Si, Ge and their compounds, and 44 (54%) too low for metals' oxides. It orders only 24 of 35 clear pairs of films rightly, and wrongly makes nitride faster than silica in dilute HF, and Ge slower than Si in H₂O₂.", "A metal starts with at most four neighbours here, fewer than it has in many solids, and so may react far more easily than its film. Its levels include its uptake of water, which is taken to be fast, so they aren't like for like with a nonmetal's. It can take up only the case's own few waters, which it shares with any second metal, so it may still have too few."], "members": [{"member": "VO(OH)₂–OVO(OH)₂", "note": "Binding first. Its record lists a doubt.", "ωB97M-V": 42.5, "PBE0-D3(BJ)": 54.8, "r²SCAN-D4": 47.1, "LC-ωPBE-D3(BJ)": 41.1, "ωB97M-V in C-PCM": 51.4}, {"member": "NbO(OH)₂–ONbO(OH)₂", "note": "Binding first. Its record lists a doubt.", "ωB97M-V": 36.4, "PBE0-D3(BJ)": 31.4, "r²SCAN-D4": 34.2, "LC-ωPBE-D3(BJ)": 37.0, "ωB97M-V in C-PCM": 44.8}, {"member": "TaO(OH)₂–OTaO(OH)₂", "note": "Binding first.", "ωB97M-V": 74.6, "PBE0-D3(BJ)": 69.3, "r²SCAN-D4": 70.1, "LC-ωPBE-D3(BJ)": 72.1, "ωB97M-V in C-PCM": 97.5}], "agreement": {"margin": 4.0, "all methods": {"on_each_member's_sign": {"agree": 3, "disagree": 0}, "on_each_pair's_order": {"agree": 3, "disagree": 0}}, "PBE0-D3(BJ) against ωB97M-V": {"on_each_member's_sign": {"agree": 3, "disagree": 0}, "on_each_pair's_order": {"agree": 3, "disagree": 0}, "mean_difference": 0.667, "mean_absolute_difference_as_percent_of_the_mean_size": 14.7, "mean_absolute_difference_in_changes_between_members_as_percent_of_their_mean_size": 46.1}, "r²SCAN-D4 against ωB97M-V": {"on_each_member's_sign": {"agree": 3, "disagree": 0}, "on_each_pair's_order": {"agree": 3, "disagree": 0}, "mean_difference": -0.7, "mean_absolute_difference_as_percent_of_the_mean_size": 7.4, "mean_absolute_difference_in_changes_between_members_as_percent_of_their_mean_size": 23.8}, "LC-ωPBE-D3(BJ) against ωB97M-V": {"on_each_member's_sign": {"agree": 3, "disagree": 0}, "on_each_pair's_order": {"agree": 3, "disagree": 0}, "mean_difference": -1.1, "mean_absolute_difference_as_percent_of_the_mean_size": 2.9, "mean_absolute_difference_in_changes_between_members_as_percent_of_their_mean_size": 8.1}, "ωB97M-V in C-PCM against ωB97M-V": {"on_each_member's_sign": {"agree": 3, "disagree": 0}, "on_each_pair's_order": {"agree": 3, "disagree": 0}, "mean_difference": 13.4, "mean_absolute_difference_as_percent_of_the_mean_size": 26.2, "mean_absolute_difference_in_changes_between_members_as_percent_of_their_mean_size": 38.0}}}, {"quantity": "the path's highest free energy above the separate reactants at 25 °C, in kJ/mol", "methods_and_checks": ["Each cluster is a free molecule, whose name gives the bond that breaks after a dash, or as atoms 1 and 2 of its SMILES, and one step's rate isn't a film's etch rate. The functionals' values are def2-TZVPD single points by PySCF 2.15.1, in SMD water unless another continuum is named, on B3LYP-D4's structures, which a learned potential proposed, and with B3LYP-D4's vibrations. Any CCSD(T) is Psi4 1.11's DLPNO, with MP2's correction to the basis limit and ωB97M-V's solvation. The separate reactants are the cluster alone, and the etchant with its waters, each at 1 mol/L but for water, which is pure. Every method's barrier is along the path whose top is the lowest found by ωB97M-V, though it may start from a minimum beside that path, and every method's highest free energy is on that same path, which needn't be the lowest by the other methods. These calculations missed their check against measurements. ωB97M-V's barriers are 13 kJ/mol (17%) off on average for molecules in water, and order 49 of 53 clearly different pairs rightly, but its differences are about as far off as the measured ones are large. Against films' etch rates it's 27 kJ/mol (30%) off for Si, Ge and their compounds, and 44 (54%) too low for metals' oxides. It orders only 24 of 35 clear pairs of films rightly, and wrongly makes nitride faster than silica in dilute HF, and Ge slower than Si in H₂O₂.", "A metal starts with at most four neighbours here, fewer than it has in many solids, and so may react far more easily than its film. Its levels include its uptake of water, which is taken to be fast, so they aren't like for like with a nonmetal's. It can take up only the case's own few waters, which it shares with any second metal, so it may still have too few."], "members": [{"member": "VO(OH)₂–OVO(OH)₂", "ωB97M-V": 42.5, "PBE0-D3(BJ)": 36.9, "r²SCAN-D4": 35.6, "LC-ωPBE-D3(BJ)": 41.1, "ωB97M-V in C-PCM": 51.4}, {"member": "NbO(OH)₂–ONbO(OH)₂", "ωB97M-V": -3.6, "PBE0-D3(BJ)": 19.1, "r²SCAN-D4": -4.9, "LC-ωPBE-D3(BJ)": -0.2, "ωB97M-V in C-PCM": -26.0}, {"member": "TaO(OH)₂–OTaO(OH)₂", "ωB97M-V": -50.5, "PBE0-D3(BJ)": -29.1, "r²SCAN-D4": -59.3, "LC-ωPBE-D3(BJ)": -50.7, "ωB97M-V in C-PCM": -77.0}], "agreement": {"margin": 4.0, "all methods": {"on_each_member's_sign": {"agree": 2, "disagree": 1}, "on_each_pair's_order": {"agree": 3, "disagree": 0}}, "PBE0-D3(BJ) against ωB97M-V": {"on_each_member's_sign": {"agree": 2, "disagree": 0, "too_close_to_tell": 1}, "on_each_pair's_order": {"agree": 3, "disagree": 0}, "mean_difference": 12.8, "mean_absolute_difference_as_percent_of_the_mean_size": 51.4, "mean_absolute_difference_in_changes_between_members_as_percent_of_their_mean_size": 30.4}, "r²SCAN-D4 against ωB97M-V": {"on_each_member's_sign": {"agree": 2, "disagree": 0, "too_close_to_tell": 1}, "on_each_pair's_order": {"agree": 3, "disagree": 0}, "mean_difference": -5.67, "mean_absolute_difference_as_percent_of_the_mean_size": 17.6, "mean_absolute_difference_in_changes_between_members_as_percent_of_their_mean_size": 8.1}, "LC-ωPBE-D3(BJ) against ωB97M-V": {"on_each_member's_sign": {"agree": 2, "disagree": 0, "too_close_to_tell": 1}, "on_each_pair's_order": {"agree": 3, "disagree": 0}, "mean_difference": 0.6, "mean_absolute_difference_as_percent_of_the_mean_size": 5.2, "mean_absolute_difference_in_changes_between_members_as_percent_of_their_mean_size": 5.2}, "ωB97M-V in C-PCM against ωB97M-V": {"on_each_member's_sign": {"agree": 2, "disagree": 0, "too_close_to_tell": 1}, "on_each_pair's_order": {"agree": 3, "disagree": 0}, "mean_difference": -13.3, "mean_absolute_difference_as_percent_of_the_mean_size": 59.8, "mean_absolute_difference_in_changes_between_members_as_percent_of_their_mean_size": 38.1}}}, {"quantity": "the free energy of the whole reaction with the neutral reagent, between separate molecules with no explicit water at 25 °C, in kJ/mol", "methods_and_checks": ["Each cluster is a free molecule, whose name gives the bond that breaks after a dash, or as atoms 1 and 2 of its SMILES, and one step's rate isn't a film's etch rate. The functionals' values are def2-TZVPD single points by PySCF 2.15.1, in SMD water unless another continuum is named, on B3LYP-D4's structures, which a learned potential proposed, and with B3LYP-D4's vibrations. Any CCSD(T) is Psi4 1.11's DLPNO, with MP2's correction to the basis limit and ωB97M-V's solvation. The separate reactants are the cluster alone, and the etchant with its waters, each at 1 mol/L but for water, which is pure.", "Against eight measured equilibria, ωB97M-V's net reactions are 28 kJ/mol (109%) too favourable for the four in which HF replaces a borate's OH, and 6 (47%) off on average for the rest."], "members": [{"member": "VO(OH)₂–OVO(OH)₂", "ωB97M-V": 6.6, "PBE0-D3(BJ)": 9.0, "r²SCAN-D4": -0.6, "LC-ωPBE-D3(BJ)": 10.3, "CCSD(T)": 17.0, "ωB97M-V in C-PCM": 5.4}, {"member": "NbO(OH)₂–ONbO(OH)₂", "ωB97M-V": 17.2, "PBE0-D3(BJ)": 19.6, "r²SCAN-D4": 11.1, "LC-ωPBE-D3(BJ)": 22.4, "CCSD(T)": 25.0, "ωB97M-V in C-PCM": 17.7}, {"member": "TaO(OH)₂–OTaO(OH)₂", "ωB97M-V": 22.6, "PBE0-D3(BJ)": 24.2, "r²SCAN-D4": 15.9, "LC-ωPBE-D3(BJ)": 27.6, "CCSD(T)": 27.3, "ωB97M-V in C-PCM": 22.7}], "agreement": {"margin": 4.0, "all methods": {"on_each_member's_sign": {"agree": 2, "disagree": 0, "too_close_to_tell": 1}, "on_each_pair's_order": {"agree": 2, "disagree": 0, "too_close_to_tell": 1}}, "PBE0-D3(BJ) against ωB97M-V": {"on_each_member's_sign": {"agree": 3, "disagree": 0}, "on_each_pair's_order": {"agree": 3, "disagree": 0}, "mean_difference": 2.13, "mean_absolute_difference_as_percent_of_the_mean_size": 13.8, "mean_absolute_difference_in_changes_between_members_as_percent_of_their_mean_size": 5.0}, "r²SCAN-D4 against ωB97M-V": {"on_each_member's_sign": {"agree": 2, "disagree": 0, "too_close_to_tell": 1}, "on_each_pair's_order": {"agree": 3, "disagree": 0}, "mean_difference": -6.67, "mean_absolute_difference_as_percent_of_the_mean_size": 43.1, "mean_absolute_difference_in_changes_between_members_as_percent_of_their_mean_size": 6.9}, "LC-ωPBE-D3(BJ) against ωB97M-V": {"on_each_member's_sign": {"agree": 3, "disagree": 0}, "on_each_pair's_order": {"agree": 3, "disagree": 0}, "mean_difference": 4.63, "mean_absolute_difference_as_percent_of_the_mean_size": 30.0, "mean_absolute_difference_in_changes_between_members_as_percent_of_their_mean_size": 9.4}, "CCSD(T) against ωB97M-V": {"on_each_member's_sign": {"agree": 3, "disagree": 0}, "on_each_pair's_order": {"agree": 2, "disagree": 0, "too_close_to_tell": 1}, "mean_difference": 7.63, "mean_absolute_difference_as_percent_of_the_mean_size": 49.4, "mean_absolute_difference_in_changes_between_members_as_percent_of_their_mean_size": 35.6}, "ωB97M-V in C-PCM against ωB97M-V": {"on_each_member's_sign": {"agree": 3, "disagree": 0}, "on_each_pair's_order": {"agree": 3, "disagree": 0}, "mean_difference": -0.2, "mean_absolute_difference_as_percent_of_the_mean_size": 3.9, "mean_absolute_difference_in_changes_between_members_as_percent_of_their_mean_size": 10.6}}}]}